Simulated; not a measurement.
{"formula": "KMgMnCl6", "space_group": "C2/c", "property": "relaxed structure and formation energy", "method": {"name": "r²SCAN+U+rVV10 (U = 1.7 eV on Mn)", "program": "dft", "known_error": "On oxides and halides with a U in our tests, it missed measured formation enthalpies by 0.03 eV per atom and volumes by 2% on average. Its competing phases and elements may have used any of our builds. Put on one zero, their energies agreed within 0.13 meV per atom in nine of ten, but about one magnetic run in fifty ended in another state."}, "notes": ["A learned potential took the relaxation's first steps, and DFT finished it. No distortion of lower symmetry was looked for, except any that an order of spins or orbitals brings, so the crystal may be unstable against one.", "The hull is built from a list of measured and predicted phases of these elements, in the same method. Most of those were relaxed by a learned potential and then loosely by DFT, which in a few left the potential's cell as it was.", "The energies of the metals with a U, and of O₂, F₂ and Cl₂, each have a shift that is fitted to measured formation enthalpies.", "A label such as Cl1 counts that element's sites, in the structure's order.", "The formation energy is relative to bcc K, hcp Mg, Mn's fitted energy and Cl₂'s fitted energy.", "Our list of phases has no other structure of this formula, so none was compared.", "In our tests on five chlorides and bromides, the gap in r²SCAN with a U was up to 1.5 eV too narrow.", "r²SCAN+U+rVV10 can choose the wrong magnetic order, or give one to a crystal that really has none."], "caution": "Some of these results are doubtful; see the notes after them.", "structure": {"cell": {"a": 6.53, "b": 10.664, "c": 13.592, "beta": 92.51}, "sites": [["K", "4a", 0, 0, 0], ["Mg", "4e", 0, 0.3248, 0.25], ["Mn", "4e", 0, 0.6685, 0.25], ["Cl", "8f", 0.1278, 0.4905, 0.8516], ["Cl", "8f", 0.1758, 0.1829, 0.8471], ["Cl", "8f", 0.1889, 0.1852, 0.3596]], "relaxed_in": "r²SCAN+U+rVV10 (U = 1.7 eV on Mn)", "before_relaxation": {"source": "a calculated one from the Alexandria database", "space_group": "P-31c", "cell": {"a": 6.423, "c": 13.99}, "sites": [["K", "2b", 0, 0, 0], ["Mg", "2c", "1/3", "2/3", 0.25], ["Mn", "2d", "2/3", "1/3", 0.25], ["Cl", "12i", 0.0129, 0.3801, 0.6501]]}}, "values": {"formation_energy_eV_per_atom": -1.775, "energy_above_hull_meV_per_atom": 35, "band_gap_eV": 0.69, "gap_is_direct": false, "least_direct_gap_eV": 0.75, "density_g_per_cm3": 2.33, "volume_Å3_per_atom": 26.27, "magnetic_order": "ferromagnetic", "kind_of_order_is_decided_in_this_method": false, "net_moment_μB_per_formula_unit": 4.0, "dimensions_of_bonding": 3, "is_polar": false, "nearest_neighbours_Å": {"Mn–Cl": 2.32, "Mg–Cl": 2.41, "K–Cl": 3.04}, "neighbours": {"K": "6 Cl (2 at 3.04, 2 at 3.09 and 2 at 3.11 Å) [KCl₆ octahedron, angles 79 to 101°]", "Mg": "6 Cl (2 at 2.41, 2 at 2.53 and 2 at 2.54 Å) [MgCl₆ octahedron, angles 78 to 104°]", "Mn": "6 Cl (2 at 2.32, 2 at 2.33 and 2 at 2.58 Å) [MnCl₆ octahedron, uneven bonds, angles 84 to 97°]", "Cl1": "1 Mn at 2.32 Å, 1 Mg at 2.53 Å and 1 K at 3.09 Å", "Cl2": "1 Mn at 2.33 Å, 1 Mg at 2.54 Å and 1 K at 3.11 Å", "Cl3": "1 Mg at 2.41 Å, 1 Mn at 2.58 Å and 1 K at 3.04 Å"}, "shortest_distances_of_other_pairs_Å": {"Mg–Mn": 3.67}, "lowest_mixture_of_other_formulas": [{"formula": "K2MnCl6", "space_group": "Fm-3m", "share_of_atoms": 0.5, "formation_energy_eV_per_atom": -1.639, "structure_is_from": "the Materials Project"}, {"formula": "MgCl2", "space_group": "R-3m", "share_of_atoms": 0.333, "formation_energy_eV_per_atom": -2.155, "structure_is_from": "the Materials Project"}, {"formula": "MnCl2", "space_group": "R-3m", "share_of_atoms": 0.167, "formation_energy_eV_per_atom": -1.635, "structure_is_from": "the Materials Project"}], "energy_above_that_mixture_meV_per_atom": 35}, "notes_on_the_results": {"notes": ["The crystal's relaxation began in space group P-31c with 18 atoms in the primitive cell, and didn't keep that symmetry.", "Through its 6 Cl, Mg shares edges with 3 Mn. Through its 6 Cl, Mn shares edges with 3 Mg. That count leaves out K.", "The magnetic order is undecided, since the lowest states are too close to rank with confidence.", "The gap depends on the order: in r²SCAN+U+rVV10 and on the same k-points, another state, with opposed spins and no net moment, has a gap that is 0.05 eV wider.", "Occupations of the d shells' natural orbitals, out of 1 for each spin, with U = 1.7 eV on Mn: Mn, majority 1.00 × 3, 0.99, 0.61 and minority 0.24, 0.15, 0.06, 0.05 × 2.", "The electrons with a U may settle in several states, and this is the lowest that a search found in this cell.", "The band gap is indirect, from Γ to the zone-boundary point k = (0, 1, 0). Both edges of the gap belong to the majority spin. The least direct gap within one spin lies at a point near k = (0, 0.59, 0). Here k is in the reciprocal axes of the conventional cell."]}, "run_times": {"relaxation_and_ground_state": ["The learned potential PET-OMat, first guess at the structure, which DFT may not use (18 atoms): 11 s on 4 vCPUs (Intel Xeon).", "r²SCAN+U+rVV10 single point, 3 runs (18 atoms, 32 k-points, spin-polarised): 1.8 to 3.4 min each on 4 vCPUs (Intel Xeon), summing to 7.2 min.", "r²SCAN+U+rVV10 search for the lowest filling of the orbitals, 3 runs (18 atoms, spin-polarised, light settings): from 42 s (9 k-points) to 16 min (12 k-points) on 4 vCPUs (Intel Xeon), summing to 17 min.", "r²SCAN+U+rVV10 single point, 5 runs (18 atoms, spin-polarised): from 16 s (12 k-points, light settings) to 72 s (32 k-points) on 4 vCPUs (Intel Xeon), summing to 3.5 min.", "r²SCAN+U+rVV10 single point, 16 runs (spin-polarised): from 7 s (18 atoms, 24 k-points) to 49 s (18 atoms, 96 k-points) on 16 vCPUs, summing to 4.8 min.", "r²SCAN+U+rVV10 relaxation, 5 runs (18 atoms, spin-polarised): from 25 s (48 k-points, 7 steps) to 56 s (108 k-points, 11 steps) on 16 vCPUs, summing to 2.9 min.", "r²SCAN+U+rVV10 single point with band energies, 2 runs (18 atoms, 96 k-points, spin-polarised): 18 s (bands at 20 k-points) and 31 s (bands at 75 k-points) on 16 vCPUs (AMD EPYC).", "Together these used 4.1 vCPU-hours."]}}